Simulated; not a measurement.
{"formula": "Na2NdYSe4", "space_group": "P2/m", "property": "refractive index and optical absorption", "method": {"name": "r²SCAN+rVV10 by independent particles, moved to HSE06's gap, without excitons, local fields, phonons or spin–orbit coupling", "program": "our DFT code", "known_error": "We have no test with 4f electrons held in the core, and in our tests on 54 other crystals with direct gaps over 1.2 eV, it missed the refractive index measured below the gap by 3% on average."}, "notes": ["The 4f electrons of Nd are held in the core, so every transition from or to them is missing, and the real crystal can absorb light below these onsets.", "The onsets share the error of HSE06's gap. In our tests on six semiconductors with 4f electrons in the core, HSE06's gap was narrower than the measured one, mostly an edge of absorption, by 0.35 eV on average and by up to 0.6.", "The remaining notes are on the crystal's structure and ground state.", "Nd is calculated as trivalent, with its 4f electrons held in the core, so their moment and levels are left out. Its PAW file is pslibrary's, regenerated with an added f projector that was set by agreement with VASP.", "The gap in r²SCAN+rVV10 is usually too narrow, but the 4f levels that are left out, above all Pr's and Tb's, can really lie inside a wide gap, and make the real one narrower still."], "structure": {"cell": {"a": 7.243, "b": 4.181, "c": 7.287, "beta": 109.34}, "sites": [["Na", "1a", 0, 0, 0], ["Na", "1e", 0.5, 0.5, 0], ["Nd", "1f", 0, 0.5, 0.5], ["Y", "1g", 0.5, 0, 0.5], ["Se", "2m", 0.2533, 0, 0.7386], ["Se", "2n", 0.2619, 0.5, 0.2651]], "relaxed_in": "r²SCAN+rVV10", "starting_structure": "a calculated one from the Alexandria database"}, "values": {"refractive_index_at_long_wavelengths": 2.38, "electronic_permittivity": 5.66, "refractive_index_at_589_nm": 2.55, "refractive_index_at_589_nm_by_polarisation": {"perpendicular to the ab plane": 2.43, "along b": 2.61, "along a": 2.61}, "birefringence_at_long_wavelengths": 0.132, "birefringence_at_589_nm": 0.181, "abbe_number": null, "onset_of_direct_absorption_at_1_per_μm_eV": 3.32, "onset_above_band_gap_eV": 0.76, "onset_of_direct_absorption_at_10_per_μm_eV": 3.46, "direct_absorption_at_589_nm_per_μm": 0, "efficiency_of_an_ideal_solar_cell_0.5_μm_thick_by_direct_absorption_percent": 3.0}, "ground_state": {"method": "r²SCAN+rVV10", "program": "our DFT code", "energy_above_hull_meV_per_atom": 4, "magnetic_order_without_4f_moments": "none"}, "notes_on_the_results": {"notes": ["Every transition is moved up by 0.45 eV, which makes the least direct gap 2.57 eV, as in HSE06. That is also its band gap, to within 0.02 eV.", "The transition across r²SCAN+rVV10's least direct gap, at Γ, is weak: its Kane energy 2|p|²/m is 0.06 eV, as a mean over polarisations. That is summed over the 2 transitions within about 0.03 eV of the lowest. The first transition at that point whose mean Kane energy is 1 eV or more lies 0.88 eV higher.", "Direct absorption that is under 1 per μm, but can still matter in a thick piece, begins at the least direct gap of 2.57 eV.", "Some polarisation reaches 1 per μm at 3.26 eV, and at 3.40 eV all of them do, a spread of 0.14 eV. The first polarisation lies along b and the last at 12° from c, 90° apart.", "Up to 10 eV, the mean ε₂, smoothed by 0.1 eV, has peaks of 10 at 3.9 eV and 10 at 6.4 eV.", "The mean index rises by 0.1577 from 656 to 486 nm, for an Abbe number of 9.8, which doesn't count, since the crystal absorbs at or near those wavelengths.", "Sunlight (AM1.5G) offers 5.5 mA/cm² above the band gap of 2.56 eV, of which a film 500 nm thick on a mirror, with no reflection at its front, absorbs 1.5. With only the radiative loss of a perfect absorber with that gap, a film's efficiency would be 3.0%."]}, "run_times": {"this_property": ["Our DFT code, HSE06 single point with band energies (8 atoms, 48 k-points, bands at 4 k-points): 77 s on 16 vCPUs (Intel Xeon).", "Our DFT code, r²SCAN+rVV10 single point with independent-particle optics (8 atoms, 80 k-points, 101 bands, k·p interpolation between the k-points): 62 s on 4 vCPUs (Intel Xeon).", "Our DFT code, r²SCAN+rVV10 single point with independent-particle optics (8 atoms, 80 k-points, 1 k-point for the optics, 25 empty bands): 28 s on 4 vCPUs (Intel Xeon).", "Together these used 27 vCPU-minutes."]}}